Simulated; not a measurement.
{"material": "amorphous SiO₂/largely crystalline HfO₂ with an oxide layer of 75% Ge and 25% Po", "family": "dipole layers between amorphous silica and largely crystalline hafnia", "design": {"dopant": "Po", "codopant": "Ge", "share": 75}, "added_cations_1e14_per_cm2": {"Ge": 5.44, "Po": 1.81}, "method": "Learned potentials made this structure. NEP89 quenched the two films, and PET-MAD relaxed them, and then, with every mass set to 25 u, melted the middle of the stack at 5000 K, held it at 3200 K for 4.5 ps, cooled it to 1400 K in 9 ps and then to 100 K, and relaxed it. r²SCAN at 500 eV (PAW, Γ point, dipole correction) then relaxed it for up to 12 steps, towards 0.12 eV/Å. Atoms tagged 0 stayed where the potentials put them, and those tagged 2 moved as one body. The undoped stacks' and crystalline oxides' values were calculated beforehand in the DFT code, with the same PAW files. A threshold shift is the vacuum step of a blank, which is the same stack with a layer of HfO₂, less this stack's.", "check_against_measurements": "This method missed its check: for six elements, differences between mean shifts were 0.32 V off, where 0.25 was allowed and predicting no change gives 0.44. That supports a large change's direction, and not its size. The other quantities are unchecked. No measured shift was compared for Ge. No measured shift was compared for Po.", "limits": "There is no silicon channel, gate metal or fixed charge, and the layer was put at the interface by hand. The potentials have no explicit long-range electrostatics. PET-MAD's energies favour large dipoles more than r²SCAN's do, so it probably exaggerates differences between layers. The slab's free faces can set its gap. The melt's height is fixed by an assumed volume for each oxide, which the added thickness mostly repeats.", "note": "This is one small glass. Its step scatters from glass to glass by 0.6 to 1.2 V, depending on the layer, so only the mean of many is a prediction. A state's shares are as the DFT code divides it among the atoms, and another division would give other shares.", "zero_of_the_shifts": "The blank only adds HfO₂ to HfO₂, which should shift nothing, yet its vacuum step lies 0.26 ± 0.05 V from that of the stack with no layer, for an unknown cause. So the zero of these shifts is unsure by about that much, and those from the blank were mostly more negative than the measured ones.", "threshold_shift_of_all_cells_V": {"mean": -0.609, "standard_error": 0.074, "cells": 126, "mean_from_the_stack_with_no_layer": -0.348}, "r2SCAN": {"vacuum_step_hafnia_less_silica_eV": -0.818, "slab_gap_eV": 3.328, "highest_filled_state_shares": {"O": 0.96, "Si": 0.0, "Hf": 0.04, "Ge": 0.0, "Po": 0.0}, "lowest_empty_state_shares": {"O": 0.49, "Si": 0.01, "Hf": 0.07, "Ge": 0.03, "Po": 0.4}, "threshold_shift_V": -0.578, "largest_force_left_eV_per_angstrom": 0.063, "dopants": {"Ge": {"effective_coordination_number": 3.94, "oxygen_bond_angstrom": 1.745, "share_of_its_oxygens_on_Si": 0.24, "share_of_its_oxygens_on_Hf": 0.67}, "Po": {"effective_coordination_number": 3.32, "oxygen_bond_angstrom": 2.059, "share_of_its_oxygens_on_Si": 0.0, "share_of_its_oxygens_on_Hf": 0.83}}, "Si_O_Si_bridges": 42, "oxygens_on_one_Si": 12, "O_O_bonds": 0}, "structure_from_the_learned_potentials": {"cell_angstrom": [10.5, 10.5, 29.0], "elements": "O O Si O Si O O O O O Si Si O O O O O O O Si O O Si O O O O O Si O O O O Si O Si O Si O O Si O O O Si O O O Si O Si Si Si Si Si O O O O O O O O O Si Si Si Si O Si O Si O O O Hf O O O O O O O Hf Hf O O O O O Hf Hf O O O O O O Hf Hf O O Hf O Hf O O Hf Hf O Hf Hf O O Hf O Hf O O Hf O O O O O O Hf O Hf O O Hf O O O Hf O Hf Hf O O Hf Hf O O O O Ge O Ge O Ge O Ge O O O O O O Po O Ge O O Po Ge O", "tags": "111011001000011111000100110010101011101010011011010000000011000001111111212212121112222111212211112111111221122112221222212122221122111211222112111111111111111111111111", "positions_angstrom": [[3.434, 3.676, 14.28], [10.41, 4.705, 9.565], [2.239, 0.434, 9.356], [2.556, 7.418, 8.577], [3.663, 2.699, 13.018], [7.66, 1.213, 12.767], [2.048, 0.667, 7.75], [3.734, 3.728, 5.816], [1.536, 9.537, 9.698], [0.396, 8.59, 7.532], [4.088, 7.032, 8.226], [5.14, 9.681, 6.697], [4.251, 5.845, 7.139], [5.402, 0.176, 11.966], [7.942, 6.562, 13.8], [10.485, 2.206, 12.625], [0.294, 7.294, 9.859], [3.771, 8.93, 11.644], [7.866, 5.01, 7.427], [4.957, 4.532, 6.5], [5.914, 10.472, 7.899], [8.237, 10.443, 9.197], [1.022, 4.642, 8.39], [4.654, 8.32, 7.436], [9.43, 1.882, 10.305], [6.044, 9.136, 9.992], [7.579, 8.41, 7.728], [7.849, 2.363, 8.166], [0.11, 1.33, 11.288], [9.134, 9.117, 5.655], [10.448, 10.278, 11.792], [1.551, 3.405, 7.478], [6.799, 4.502, 9.731], [1.189, 8.236, 8.88], [8.448, 8.384, 12.095], [0.167, 5.902, 10.691], [9.354, 5.944, 11.618], [7.139, 3.821, 8.246], [4.39, 5.098, 11.095], [9.204, 5.132, 5.284], [2.817, 4.67, 10.909], [6.347, 9.361, 5.622], [3.873, 10.435, 6.024], [2.439, 4.726, 9.307], [8.09, 6.793, 12.198], [7.524, 7.031, 5.541], [8.337, 4.583, 15.878], [2.821, 3.271, 11.74], [2.306, 0.413, 6.166], [3.827, 0.276, 9.739], [7.704, 5.474, 5.878], [7.001, 9.549, 8.722], [0.225, 5.644, 5.672], [2.143, 3.384, 5.936], [7.676, 8.526, 6.102], [5.615, 3.677, 7.717], [6.231, 4.824, 5.472], [2.024, 1.841, 5.433], [5.16, 6.69, 9.363], [1.444, 1.453, 10.333], [0.423, 7.21, 5.216], [0.58, 5.734, 7.265], [1.295, 9.807, 5.5], [1.266, 4.502, 5.107], [0.193, 8.676, 5.94], [5.778, 5.608, 10.401], [8.164, 4.483, 17.509], [8.081, 1.512, 9.554], [1.564, 5.582, 11.499], [6.315, 1.561, 11.982], [6.733, 1.786, 10.429], [4.738, 9.806, 10.688], [9.236, 6.868, 22.058], [6.71, 6.409, 11.461], [7.487, 9.62, 23.832], [5.739, 8.331, 23.452], [10.471, 2.48, 15.327], [2.241, 4.348, 21.868], [3.899, 5.767, 20.234], [3.991, 1.938, 23.891], [0.51, 0.491, 20.047], [4.598, 8.124, 16.873], [2.475, 9.234, 18.788], [9.243, 3.089, 23.456], [0.488, 0.504, 22.358], [5.745, 4.339, 21.872], [0.492, 1.938, 23.885], [5.207, 8.225, 14.017], [6.74, 5.016, 17.882], [0.734, 5.855, 20.183], [9.237, 8.332, 23.451], [9.242, 8.704, 16.431], [3.984, 9.622, 23.826], [7.488, 7.18, 23.879], [6.685, 0.809, 17.662], [5.906, 2.909, 19.578], [3.927, 0.625, 20.317], [0.575, 5.081, 14.196], [7.488, 5.749, 22.352], [2.327, 0.915, 19.022], [2.136, 6.76, 18.278], [10.031, 7.036, 15.754], [5.74, 1.034, 19.597], [0.602, 7.898, 13.148], [4.249, 4.332, 15.971], [3.986, 7.182, 23.878], [3.988, 4.377, 23.824], [1.954, 7.782, 20.045], [4.065, 9.76, 13.448], [0.484, 9.623, 23.823], [3.987, 5.751, 22.352], [2.613, 8.198, 16.891], [7.487, 5.893, 20.238], [7.493, 1.936, 23.893], [3.989, 0.504, 22.364], [0.49, 4.378, 23.82], [2.508, 4.745, 19.01], [5.742, 9.59, 21.874], [2.239, 6.87, 22.054], [5.743, 3.086, 23.459], [2.241, 1.618, 22.07], [1.889, 1.197, 17.046], [5.738, 6.864, 22.062], [0.099, 8.283, 20.176], [2.236, 9.594, 21.868], [9.241, 4.343, 21.869], [2.242, 3.09, 23.454], [5.742, 1.615, 22.077], [8.87, 2.354, 13.828], [4.29, 4.642, 18.075], [9.239, 1.618, 22.072], [7.49, 0.501, 22.365], [9.28, 0.136, 17.644], [5.695, 5.414, 15.134], [2.274, 6.858, 15.408], [2.238, 8.334, 23.448], [2.286, 4.271, 16.833], [5.726, 4.844, 19.597], [0.488, 5.753, 22.346], [7.493, 4.376, 23.827], [9.233, 9.593, 21.872], [9.378, 9.922, 19.663], [9.319, 6.587, 19.676], [0.489, 7.182, 23.874], [5.27, 2.632, 12.591], [7.34, 8.45, 16.074], [5.273, 2.687, 16.064], [0.783, 6.825, 14.509], [7.753, 3.898, 13.412], [7.281, 5.134, 14.536], [2.175, 2.864, 19.3], [9.811, 9.116, 12.909], [9.379, 5.338, 18.162], [8.26, 1.441, 17.096], [9.573, 9.758, 14.539], [2.831, 9.51, 15.068], [8.57, 2.942, 17.916], [3.222, 1.167, 13.434], [5.361, 10.4, 15.279], [7.963, 1.522, 15.433], [1.271, 0.415, 15.328], [4.3, 0.79, 17.987], [5.268, 1.068, 16.571], [7.59, 0.309, 20.172], [0.802, 9.26, 16.548], [0.379, 4.31, 16.09], [5.707, 8.579, 15.625], [8.888, 8.205, 18.475]]}, "structure_after_r2SCAN": {"cell_angstrom": [10.5, 10.5, 29.0], "elements": "O O Si O Si O O O O O Si Si O O O O O O O Si O O Si O O O O O Si O O O O Si O Si O Si O O Si O O O Si O O O Si O Si Si Si Si Si O O O O O O O O O Si Si Si Si O Si O Si O O O Hf O O O O O O O Hf Hf O O O O O Hf Hf O O O O O O Hf Hf O O Hf O Hf O O Hf Hf O Hf Hf O O Hf O Hf O O Hf O O O O O O Hf O Hf O O Hf O O O Hf O Hf Hf O O Hf Hf O O O O Ge O Ge O Ge O Ge O O O O O O Po O Ge O O Po Ge O", "tags": "111011001000011111000100110010101011101010011011010000000011000001111111212212121112222111212211112111111221122112221222212122221122111211222112111111111111111111111111", "positions_angstrom": [[3.522, 3.778, 14.286], [10.427, 4.711, 9.58], [2.268, 0.433, 9.343], [2.556, 7.418, 8.577], [3.726, 2.795, 13.025], [7.708, 1.318, 12.776], [2.048, 0.667, 7.75], [3.734, 3.728, 5.816], [1.562, 9.539, 9.694], [0.396, 8.59, 7.532], [4.088, 7.032, 8.226], [5.14, 9.681, 6.697], [4.251, 5.845, 7.139], [5.452, 0.26, 11.93], [8.013, 6.696, 13.778], [10.552, 2.306, 12.546], [0.277, 7.31, 9.844], [3.83, 8.986, 11.667], [7.866, 5.01, 7.427], [4.957, 4.532, 6.5], [5.914, 10.472, 7.899], [8.236, 10.448, 9.199], [1.022, 4.642, 8.39], [4.654, 8.32, 7.436], [9.481, 1.911, 10.24], [6.065, 9.146, 10.002], [7.579, 8.41, 7.728], [7.849, 2.363, 8.166], [0.166, 1.399, 11.232], [9.134, 9.117, 5.655], [10.506, 10.362, 11.744], [1.551, 3.405, 7.478], [6.81, 4.529, 9.726], [1.189, 8.236, 8.88], [8.553, 8.464, 12.052], [0.192, 5.926, 10.684], [9.403, 5.988, 11.637], [7.139, 3.821, 8.246], [4.424, 5.16, 11.097], [9.204, 5.132, 5.284], [2.853, 4.721, 10.897], [6.347, 9.361, 5.622], [3.873, 10.435, 6.024], [2.454, 4.734, 9.3], [8.153, 6.884, 12.172], [7.524, 7.031, 5.541], [8.527, 4.75, 15.815], [2.863, 3.333, 11.747], [2.306, 0.413, 6.166], [3.856, 0.286, 9.721], [7.704, 5.474, 5.878], [7.001, 9.549, 8.722], [0.225, 5.644, 5.672], [2.143, 3.384, 5.936], [7.676, 8.526, 6.102], [5.615, 3.677, 7.717], [6.231, 4.824, 5.472], [2.024, 1.841, 5.433], [5.185, 6.715, 9.348], [1.508, 1.496, 10.296], [0.423, 7.21, 5.216], [0.58, 5.734, 7.265], [1.295, 9.807, 5.5], [1.266, 4.502, 5.107], [0.193, 8.676, 5.94], [5.82, 5.656, 10.397], [8.386, 4.669, 17.451], [8.113, 1.519, 9.539], [1.607, 5.644, 11.47], [6.368, 1.64, 11.972], [6.785, 1.839, 10.423], [4.774, 9.848, 10.684], [9.512, 7.024, 21.99], [6.775, 6.477, 11.431], [7.762, 9.777, 23.764], [6.014, 8.488, 23.384], [10.648, 2.627, 15.22], [2.516, 4.504, 21.8], [4.156, 5.938, 20.171], [4.266, 2.094, 23.822], [0.773, 0.643, 19.986], [4.79, 8.323, 16.834], [2.736, 9.413, 18.725], [9.518, 3.245, 23.388], [0.763, 0.66, 22.289], [6.02, 4.496, 21.803], [0.768, 2.094, 23.817], [5.406, 8.386, 13.993], [6.967, 5.21, 17.824], [0.999, 5.998, 20.117], [9.512, 8.489, 23.382], [9.445, 8.849, 16.403], [4.259, 9.778, 23.758], [7.763, 7.336, 23.81], [6.913, 0.988, 17.619], [6.177, 3.078, 19.506], [4.177, 0.809, 20.252], [0.767, 5.226, 14.15], [7.764, 5.905, 22.284], [2.583, 1.098, 18.966], [2.371, 6.933, 18.225], [10.208, 7.183, 15.69], [6.0, 1.201, 19.553], [0.741, 8.027, 13.093], [4.383, 4.476, 15.955], [4.261, 7.338, 23.81], [4.264, 4.534, 23.756], [2.235, 7.97, 19.997], [4.189, 9.844, 13.439], [0.759, 9.78, 23.754], [4.262, 5.907, 22.284], [2.803, 8.37, 16.853], [7.762, 6.048, 20.167], [7.768, 2.092, 23.825], [4.264, 0.66, 22.296], [0.765, 4.535, 23.751], [2.721, 4.918, 18.993], [6.018, 9.747, 21.805], [2.514, 7.027, 21.986], [6.018, 3.242, 23.39], [2.516, 1.774, 22.002], [2.105, 1.376, 16.971], [6.013, 7.021, 21.994], [0.378, 8.436, 20.111], [2.511, 9.75, 21.8], [9.516, 4.499, 21.8], [2.517, 3.246, 23.386], [6.017, 1.771, 22.008], [8.962, 2.47, 13.777], [4.503, 4.76, 18.032], [9.514, 1.775, 22.004], [7.765, 0.657, 22.297], [9.526, 0.314, 17.597], [5.821, 5.572, 15.134], [2.467, 7.026, 15.348], [2.513, 8.49, 23.379], [2.424, 4.456, 16.811], [5.971, 5.008, 19.541], [0.763, 5.909, 22.278], [7.768, 4.533, 23.758], [9.508, 9.75, 21.803], [9.642, 10.081, 19.62], [9.591, 6.738, 19.622], [0.764, 7.339, 23.806], [5.324, 2.711, 12.575], [7.532, 8.66, 16.063], [5.492, 2.877, 15.985], [0.973, 6.966, 14.46], [7.827, 4.011, 13.4], [7.395, 5.261, 14.524], [2.383, 3.032, 19.231], [9.909, 9.205, 12.88], [9.62, 5.527, 18.064], [8.491, 1.611, 17.077], [9.719, 9.886, 14.495], [2.988, 9.666, 15.05], [8.822, 3.132, 17.848], [3.288, 1.268, 13.463], [5.547, 10.581, 15.239], [8.145, 1.681, 15.42], [1.455, 0.573, 15.299], [4.531, 1.008, 17.934], [5.501, 1.265, 16.519], [7.865, 0.49, 20.109], [0.981, 9.416, 16.524], [0.554, 4.437, 16.006], [5.906, 8.776, 15.597], [9.14, 8.364, 18.436]]}, "run_times": ["melt and quench of 2 cells with the learned potential PET-MAD, 64 runs (168 atoms): 3,401 to 5,595 s each on 4 vCPUs (AMD EPYC, Intel Xeon).", "r²SCAN relaxation, 128 runs (168 atoms): 415 to 2,333 s each on 16 vCPUs (AMD EPYC, Intel Xeon).", "HSE06 single point, 4 runs (168 atoms): 967 to 1,011 s each on 16 vCPUs (AMD EPYC)."]}